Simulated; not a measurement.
{"material": "amorphous Al₀.₆Ca₀.₄O₀.₇₉N₀.₃₄ on Si", "family": "amorphous insulators on silicon, germanium and other cubic channels", "design": {"channel": "Si", "host": "Al", "guest": "Ca", "share": 0.4, "nitrogen": 0.3}, "what": "one cell of amorphous Al₀.₆Ca₀.₄O₀.₇₉N₀.₃₄", "formula": "Al36Ca24N20O48", "method": "Quenched from the melt with the learned potential PET-MAD, which also gave the vibrations, and relaxed with its cell in r²SCAN (our DFT code). The gap with vibrations is from one snapshot, so its difference from the gap at rest is noisy. A gap is at Γ. It passes over one filled level for every 20 anions, and up to as many empty ones that are spread over fewer than ten atoms. Our DFT code is version 0.2.0, and VASP is version 6.6.1, in our patched build r10. PET-MAD gives forces in two ways, as the gradient of its energy and by a quicker direct prediction, which needn't agree with it. This cell was quenched with the gradient, and the glasses in the method's own check against measurements with the direct forces. The optical permittivity is from r²SCAN in VASP.", "check_against_measurements": {"summary": "This method failed its check, against internal photoemission from one group on 12 channels and photoemission from seven groups on silicon. Between channels, a change in the insulator's conduction edge over the channel's valence edge was 0.68 eV off (root mean square), where 0.5 was allowed and predicting no change gives 0.70. A change of insulator was 0.69 eV off for electrons, against 0.64, and 0.87 for holes, against 0.92. Without silica, both were about twice as far off as predicting no change. Against internal photoemission, the conduction edges of insulators other than silica lay 0.5 eV too low on silicon, on average, and 0.5 eV too high on germanium. Barriers for holes were 0.7 eV too high on average, and Al₂O₃'s and HfO₂'s on silicon 0.9 to 2.3 eV too high. Nine of the alloy channels weren't compared, SiGe among them. The channel's gap, which the barrier for electrons subtracts, is unchecked, as are the density, the permittivity and the bonds.", "properties": {}}, "caveats": ["By our own rule, a cell is partly crystallised if its cations' strongest Bragg peak is over half a perfect crystal's. Glassy ones have 0.15 to 0.4 of it, and some lie between.", "The hybrid's gaps of these glasses can miss those of real films by about 2 eV either way. Silica's is 9.9 eV against a measured 8.9 (Afanas'ev and Stesmans, 2000)."], "quench_ps": 13.8, "partly_crystallised": false, "density_g_cm3": 2.87, "optical_permittivity_zz": 3.28, "gap_ev": {"r2scan": 3.01, "hse06": 3.833, "dielectric_dependent_pbe0": 5.0, "dielectric_dependent_pbe0_with_vibrations": 4.72}, "cations": {"Al": {"anions_around": 4.056, "median_bond_angstrom": 1.812}, "Ca": {"anions_around": 5.542, "median_bond_angstrom": 2.427}}, "largest_force_left_ev_angstrom": 0.068, "structure_from_learned_potential": {"lattice_angstrom": [[12.02, 0.0, 0.0], [0.0, 12.02, 0.0], [0.0, 0.0, 12.02]], "sites_fractional": [["O", 0.7302, 0.9242, 0.8698], ["O", 0.1952, 0.1078, 0.2412], ["O", 0.5085, 0.1875, 0.9954], ["O", 0.5412, 0.4801, 0.032], ["Al", 0.779, 0.1307, 0.2304], ["O", 0.427, 0.7171, 0.9787], ["Ca", 0.775, 0.4486, 0.6144], ["Al", 0.5924, 0.1976, 0.6406], ["Al", 0.743, 0.3834, 0.3125], ["O", 0.8261, 0.6527, 0.0645], ["Ca", 0.8688, 0.2638, 0.0249], ["O", 0.1243, 0.0796, 0.8221], ["Ca", 0.6463, 0.6265, 0.1273], ["Al", 0.1777, 0.8789, 0.0902], ["O", 0.1327, 0.027, 0.5106], ["Al", 0.1922, 0.2013, 0.8725], ["N", 0.0795, 0.0011, 0.05], ["O", 0.1598, 0.5724, 0.758], ["O", 0.3215, 0.9182, 0.4095], ["Al", 0.8563, 0.9535, 0.6024], ["N", 0.5123, 0.7646, 0.5118], ["Ca", 0.6065, 0.3238, 0.1331], ["O", 0.3262, 0.69, 0.335], ["Al", 0.5904, 0.2222, 0.8756], ["O", 0.7201, 0.2709, 0.6606], ["Ca", 0.9045, 0.0215, 0.8756], ["Al", 0.3865, 0.8551, 0.0489], ["Ca", 0.1191, 0.4158, 0.0515], ["Ca", 0.6489, 0.0471, 0.0177], ["N", 0.8352, 0.2762, 0.247], ["O", 0.6149, 0.1636, 0.493], ["Al", 0.2319, 0.4591, 0.8279], ["Al", 0.2751, 0.5666, 0.6402], ["O", 0.799, 0.415, 0.4408], ["N", 0.5803, 0.5006, 0.6232], ["Ca", 0.6006, 0.8996, 0.2397], ["O", 0.3919, 0.9281, 0.6217], ["Al", 0.444, 0.7944, 0.6628], ["Al", 0.9926, 0.3004, 0.2564], ["O", 0.748, 0.5073, 0.8609], ["O", 0.9447, 0.4638, 0.9848], ["N", 0.5265, 0.9117, 0.0407], ["O", 0.5337, 0.3491, 0.824], ["Al", 0.9987, 0.7692, 0.9802], ["O", 0.0552, 0.4361, 0.2472], ["Ca", 0.3702, 0.0846, 0.162], ["Ca", 0.9039, 0.5435, 0.1922], ["N", 0.6987, 0.9382, 0.5959], ["O", 0.5237, 0.56, 0.4062], ["Al", 0.8426, 0.9133, 0.3609], ["N", 0.0848, 0.754, 0.1066], ["Al", 0.4426, 0.9087, 0.4837], ["O", 0.3381, 0.6948, 0.6821], ["Al", 0.4352, 0.5679, 0.9615], ["O", 0.8904, 0.8703, 0.0104], ["Al", 0.8479, 0.2122, 0.7006], ["Al", 0.328, 0.2861, 0.6702], ["Ca", 0.9749, 0.3964, 0.7987], ["N", 0.5922, 0.1047, 0.7705], ["O", 0.9141, 0.8828, 0.488], ["O", 0.1371, 0.8071, 0.3437], ["N", 0.9405, 0.9075, 0.2487], ["N", 0.7862, 0.0558, 0.3705], ["N", 0.3059, 0.8855, 0.1722], ["Al", 0.6431, 0.9535, 0.7492], ["Al", 0.4869, 0.4584, 0.7304], ["O", 0.0266, 0.2368, 0.3857], ["O", 0.4642, 0.266, 0.6156], ["Al", 0.5611, 0.1777, 0.3432], ["Ca", 0.6689, 0.6543, 0.7646], ["O", 0.6602, 0.7222, 0.9479], ["N", 0.8268, 0.0795, 0.0935], ["O", 0.7261, 0.8239, 0.3778], ["Ca", 0.8503, 0.2259, 0.461], ["Ca", 0.0803, 0.1374, 0.6405], ["O", 0.0408, 0.2473, 0.1233], ["Al", 0.1344, 0.1347, 0.1106], ["Al", 0.2778, 0.8262, 0.3048], ["Al", 0.7869, 0.7947, 0.9399], ["N", 0.1426, 0.3412, 0.8596], ["O", 0.8794, 0.0966, 0.6165], ["O", 0.6073, 0.319, 0.3286], ["O", 0.7223, 0.4785, 0.2058], ["Ca", 0.0489, 0.0421, 0.3503], ["O", 0.945, 0.5259, 0.6365], ["O", 0.3216, 0.2005, 0.7945], ["Al", 0.6722, 0.0299, 0.4705], ["Al", 0.9309, 0.9708, 0.1124], ["O", 0.2409, 0.1859, 0.0167], ["Al", 0.5463, 0.8089, 0.9273], ["Ca", 0.2698, 0.1293, 0.4249], ["O", 0.9701, 0.6631, 0.3201], ["N", 0.3362, 0.44, 0.707], ["Ca", 0.8962, 0.6866, 0.4895], ["Ca", 0.3773, 0.3125, 0.954], ["O", 0.5474, 0.9777, 0.4083], ["N", 0.8927, 0.7016, 0.8627], ["N", 0.082, 0.8289, 0.8631], ["O", 0.8857, 0.2077, 0.8395], ["N", 0.1709, 0.5542, 0.5304], ["O", 0.9498, 0.2966, 0.6339], ["O", 0.522, 0.5554, 0.8394], ["O", 0.2228, 0.2549, 0.5736], ["N", 0.2822, 0.9069, 0.946], ["Al", 0.979, 0.7857, 0.7624], ["Al", 0.8544, 0.5737, 0.9433], ["Al", 0.0237, 0.781, 0.2482], ["O", 0.9088, 0.906, 0.7258], ["Al", 0.468, 0.6811, 0.3517], ["N", 0.3001, 0.502, 0.9572], ["Ca", 0.2477, 0.7212, 0.8667], ["O", 0.6875, 0.3065, 0.9586], ["O", 0.5418, 0.731, 0.2414], ["N", 0.5386, 0.8359, 0.7748], ["O", 0.7146, 0.6791, 0.5619], ["O", 0.0344, 0.7365, 0.6343], ["Al", 0.0697, 0.5953, 0.6388], ["Al", 0.5799, 0.6145, 0.5299], ["O", 0.4194, 0.1801, 0.3246], ["Ca", 0.0779, 0.3738, 0.5131], ["Al", 0.6261, 0.4407, 0.9098], ["Ca", 0.4004, 0.0185, 0.8072], ["Al", 0.6655, 0.8105, 0.511], ["Al", 0.1463, 0.9595, 0.9045], ["Ca", 0.5036, 0.388, 0.4705], ["Ca", 0.1556, 0.5956, 0.342], ["Ca", 0.166, 0.8528, 0.5321], ["O", 0.6241, 0.1238, 0.2173]]}, "structure_after_r2scan": {"lattice_angstrom": [[12.255, -0.242, 0.164], [-0.242, 12.005, 0.032], [0.164, 0.032, 11.729]], "sites_fractional": [["O", 0.7371, 0.938, 0.8618], ["O", 0.1926, 0.1093, 0.2426], ["O", 0.489, 0.1874, 0.0038], ["O", 0.5221, 0.4731, 0.043], ["Al", 0.7836, 0.1326, 0.2257], ["O", 0.4293, 0.7152, 0.9901], ["Ca", 0.7753, 0.4522, 0.6124], ["Al", 0.5954, 0.1991, 0.6426], ["Al", 0.7428, 0.3842, 0.3036], ["O", 0.8901, 0.6518, 0.0452], ["Ca", 0.8593, 0.2796, 0.0172], ["O", 0.1235, 0.0654, 0.8206], ["Ca", 0.6331, 0.6221, 0.1336], ["Al", 0.1801, 0.8829, 0.0986], ["O", 0.1316, 0.0285, 0.5098], ["Al", 0.1958, 0.1878, 0.8694], ["N", 0.0792, 0.9963, 0.0515], ["O", 0.1586, 0.5586, 0.7553], ["O", 0.3284, 0.9219, 0.4204], ["Al", 0.8555, 0.9534, 0.6097], ["N", 0.5137, 0.7659, 0.5114], ["Ca", 0.5817, 0.3074, 0.1384], ["O", 0.3251, 0.697, 0.3406], ["Al", 0.573, 0.2211, 0.8805], ["O", 0.7242, 0.2734, 0.6616], ["Ca", 0.9139, 0.034, 0.8812], ["Al", 0.3824, 0.8547, 0.0483], ["Ca", 0.1099, 0.4218, 0.041], ["Ca", 0.6566, 0.0528, 0.0096], ["N", 0.8367, 0.2824, 0.2373], ["O", 0.6248, 0.1646, 0.4947], ["Al", 0.235, 0.451, 0.8226], ["Al", 0.2777, 0.5627, 0.635], ["O", 0.7969, 0.4221, 0.4333], ["N", 0.5847, 0.4997, 0.6241], ["Ca", 0.5933, 0.906, 0.233], ["O", 0.4023, 0.9251, 0.6338], ["Al", 0.4481, 0.7893, 0.6701], ["Al", 0.9906, 0.3044, 0.2468], ["O", 0.7317, 0.5132, 0.8836], ["O", 0.9431, 0.4598, 0.9507], ["N", 0.5169, 0.9245, 0.0303], ["O", 0.5246, 0.3486, 0.8285], ["Al", 0.9936, 0.759, 0.0123], ["O", 0.0514, 0.4428, 0.2349], ["Ca", 0.3696, 0.0875, 0.1471], ["Ca", 0.9057, 0.5513, 0.2041], ["N", 0.6992, 0.9385, 0.5979], ["O", 0.5133, 0.5612, 0.4067], ["Al", 0.8387, 0.9151, 0.3596], ["N", 0.0935, 0.7554, 0.1261], ["Al", 0.4491, 0.9126, 0.4902], ["O", 0.3404, 0.6886, 0.6872], ["Al", 0.4271, 0.5667, 0.9678], ["O", 0.8895, 0.8663, 0.0083], ["Al", 0.8485, 0.2153, 0.6968], ["Al", 0.3326, 0.2791, 0.6658], ["Ca", 0.9938, 0.3916, 0.7826], ["N", 0.5874, 0.1049, 0.7757], ["O", 0.899, 0.8776, 0.4909], ["O", 0.1412, 0.8129, 0.3574], ["N", 0.9435, 0.907, 0.2522], ["N", 0.7948, 0.0607, 0.3683], ["N", 0.3083, 0.894, 0.1764], ["Al", 0.6404, 0.9556, 0.7497], ["Al", 0.4857, 0.4596, 0.732], ["O", 0.0228, 0.2422, 0.3774], ["O", 0.469, 0.261, 0.6133], ["Al", 0.5638, 0.1659, 0.3458], ["Ca", 0.6682, 0.6538, 0.7673], ["O", 0.6678, 0.7388, 0.9743], ["N", 0.8325, 0.077, 0.0877], ["O", 0.7138, 0.8376, 0.3687], ["Ca", 0.8502, 0.2354, 0.4569], ["Ca", 0.0755, 0.133, 0.6421], ["O", 0.0437, 0.2465, 0.1165], ["Al", 0.1329, 0.1331, 0.1105], ["Al", 0.28, 0.8324, 0.3128], ["Al", 0.7884, 0.8085, 0.9186], ["N", 0.1508, 0.3277, 0.855], ["O", 0.8741, 0.0979, 0.6143], ["O", 0.6119, 0.3132, 0.3274], ["O", 0.7259, 0.4874, 0.2014], ["Ca", 0.0417, 0.0511, 0.3552], ["O", 0.9469, 0.5282, 0.6369], ["O", 0.3243, 0.1912, 0.7912], ["Al", 0.6807, 0.0324, 0.471], ["Al", 0.9312, 0.9685, 0.1125], ["O", 0.2425, 0.1754, 0.0141], ["Al", 0.5494, 0.8072, 0.9367], ["Ca", 0.2767, 0.1222, 0.4193], ["O", 0.9718, 0.6663, 0.3348], ["N", 0.3396, 0.436, 0.7002], ["Ca", 0.8992, 0.6856, 0.507], ["Ca", 0.3654, 0.3145, 0.9588], ["O", 0.5493, 0.9917, 0.4086], ["N", 0.8524, 0.7048, 0.8215], ["N", 0.0711, 0.8034, 0.8773], ["O", 0.8893, 0.2132, 0.8363], ["N", 0.1752, 0.5508, 0.5256], ["O", 0.9552, 0.2947, 0.6221], ["O", 0.5175, 0.5543, 0.8463], ["O", 0.23, 0.2494, 0.5674], ["N", 0.2737, 0.8968, 0.9481], ["Al", 0.9745, 0.7841, 0.7632], ["Al", 0.859, 0.5766, 0.9202], ["Al", 0.0283, 0.7876, 0.2655], ["O", 0.9326, 0.9181, 0.7251], ["Al", 0.4633, 0.6869, 0.3594], ["N", 0.2913, 0.5049, 0.9556], ["Ca", 0.2353, 0.7066, 0.8786], ["O", 0.6726, 0.3007, 0.9639], ["O", 0.5368, 0.7341, 0.2414], ["N", 0.5474, 0.8265, 0.7796], ["O", 0.712, 0.6809, 0.5535], ["O", 0.0439, 0.736, 0.6361], ["Al", 0.0748, 0.594, 0.6347], ["Al", 0.5806, 0.613, 0.5274], ["O", 0.4279, 0.1796, 0.3131], ["Ca", 0.0953, 0.3654, 0.5026], ["Al", 0.6127, 0.4386, 0.9202], ["Ca", 0.4015, 0.0133, 0.8205], ["Al", 0.6665, 0.8119, 0.509], ["Al", 0.1384, 0.942, 0.9048], ["Ca", 0.5082, 0.3844, 0.4674], ["Ca", 0.1548, 0.6035, 0.3355], ["Ca", 0.1707, 0.8593, 0.5426], ["O", 0.6319, 0.1212, 0.214]]}, "run_times": ["r²SCAN and HSE06 on the channel's crystal in our DFT code (8 atoms): 26 s on 16 vCPUs (Intel Xeon).", "melt and quench of the insulator on the channel with PET-MAD, 10 runs (240 atoms): 596 to 2,521 s each on 16 vCPUs (AMD EPYC, Intel Xeon).", "r²SCAN relaxation of the stack in our DFT code, 10 runs (240 atoms): 106 to 427 s each on 16 vCPUs (AMD EPYC, Intel Xeon).", "melt, quench and vibrations of the glass with PET-MAD, on its energy's gradient, 6 runs (128 atoms): 3,651 to 4,093 s each on 4 vCPUs (AMD EPYC).", "r²SCAN relaxation of the glass in our DFT code, 6 runs (128 atoms): 121 to 482 s each on 16 vCPUs (AMD EPYC, Intel Xeon).", "levels of the glass in our DFT code, once with HSE06 and twice with dielectric-dependent PBE0, 6 runs (128 atoms): 269 to 645 s each on 16 vCPUs (AMD EPYC, Intel Xeon)."]}